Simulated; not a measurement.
{"formula": "La2(SeO3)3", "space_group": "P-1", "property": "electric field gradients and quadrupole couplings", "method": {"name": "r²SCAN", "program": "dft", "known_error": "In our tests on 74 crystals, 83 quadrupole couplings of various elements lay typically 10% from the measured ones, and within 25% four times in five, though small ones can be far off."}, "notes": ["The gradients are for atoms at rest. Vzz is the tensor's principal value of largest size. A coupling is the size of eQVzz/h, for the isotope's tabulated quadrupole moment Q (Stone, IAEA, INDC(NDS)-0833, 2021). A site's number counts its element's sites in the structure's order.", "The remaining notes are on the crystal's structure and ground state.", "The gap in r²SCAN is typically 20 to 30% too narrow, by our tests."], "structure": {"cell": {"a": 7.209, "b": 8.109, "c": 9.386, "alpha": 70.54, "beta": 75.76, "gamma": 63.77}, "sites": [["La", "2i", 0.1303, 0.346, 0.3241], ["La", "2i", 0.2707, 0.6929, 0.8736], ["Se", "2i", 0.0528, 0.8196, 0.2589], ["Se", "2i", 0.3056, 0.2346, 0.9651], ["Se", "2i", 0.3688, 0.7787, 0.4927], ["O", "2i", 0.032, 0.3347, 0.5963], ["O", "2i", 0.1143, 0.2076, 0.1051], ["O", "2i", 0.1456, 0.7826, 0.6146], ["O", "2i", 0.1603, 0.0309, 0.8306], ["O", "2i", 0.1879, 0.436, 0.8336], ["O", "2i", 0.1889, 0.6646, 0.1469], ["O", "2i", 0.3252, 0.0073, 0.4233], ["O", "2i", 0.3977, 0.3362, 0.055], ["O", "2i", 0.4739, 0.3078, 0.3641]], "relaxed_in": "r²SCAN", "starting_structure": "a guess, made by putting other elements into another crystal's structure, and relaxing or resizing it with learned potentials"}, "values": {"sites": {"La1": {"Vzz_1e21_V_per_m2": 4.85, "asymmetry": 0.2, "Vzz_axis": "at 72° to its shortest bond (to O)", "isotope": "139La", "quadrupole_coupling_size_MHz": 24.2, "highest_NQR_line_MHz": 5.16}, "La2": {"Vzz_1e21_V_per_m2": 8.45, "asymmetry": 0.67, "Vzz_axis": "at 45° to its shortest bond (to O)", "isotope": "139La", "quadrupole_coupling_size_MHz": 42.1, "highest_NQR_line_MHz": 8.59}, "Se1": {"Vzz_1e21_V_per_m2": -35.5, "asymmetry": 0.1}, "Se2": {"Vzz_1e21_V_per_m2": -36.6, "asymmetry": 0.18}, "Se3": {"Vzz_1e21_V_per_m2": -35.0, "asymmetry": 0.19}, "O1": {"Vzz_1e21_V_per_m2": 13.1, "asymmetry": 0.1, "isotope": "17O", "quadrupole_coupling_size_MHz": 8.08, "highest_NQR_line_MHz": 2.42}, "O2": {"Vzz_1e21_V_per_m2": 13.8, "asymmetry": 0.17, "isotope": "17O", "quadrupole_coupling_size_MHz": 8.54, "highest_NQR_line_MHz": 2.55}, "O3": {"Vzz_1e21_V_per_m2": 13.5, "asymmetry": 0.14, "isotope": "17O", "quadrupole_coupling_size_MHz": 8.35, "highest_NQR_line_MHz": 2.5}, "O4": {"Vzz_1e21_V_per_m2": 13.4, "asymmetry": 0.05, "isotope": "17O", "quadrupole_coupling_size_MHz": 8.29, "highest_NQR_line_MHz": 2.49}, "O5": {"Vzz_1e21_V_per_m2": 13.7, "asymmetry": 0.2, "isotope": "17O", "quadrupole_coupling_size_MHz": 8.48, "highest_NQR_line_MHz": 2.52}, "O6": {"Vzz_1e21_V_per_m2": 13.3, "asymmetry": 0.14, "isotope": "17O", "quadrupole_coupling_size_MHz": 8.21, "highest_NQR_line_MHz": 2.45}, "O7": {"Vzz_1e21_V_per_m2": 14.0, "asymmetry": 0.12, "isotope": "17O", "quadrupole_coupling_size_MHz": 8.64, "highest_NQR_line_MHz": 2.58}, "O8": {"Vzz_1e21_V_per_m2": 12.8, "asymmetry": 0.12, "isotope": "17O", "quadrupole_coupling_size_MHz": 7.92, "highest_NQR_line_MHz": 2.37}, "O9": {"Vzz_1e21_V_per_m2": 13.3, "asymmetry": 0.11, "isotope": "17O", "quadrupole_coupling_size_MHz": 8.2, "highest_NQR_line_MHz": 2.46}}}, "ground_state": {"method": "r²SCAN", "program": "dft", "energy_above_hull_meV_per_atom": 8, "magnetic_order": "none"}, "notes_on_the_results": {"notes": ["The remaining notes are on the crystal's structure and ground state.", "The crystal lies 8 meV per atom above another structure of this formula, a measured one (COD 2010987) in space group Pnma."]}, "run_times": {"this_property": ["r²SCAN single point with electric field gradients (28 atoms, 100 k-points): 19 s on 16 vCPUs (AMD EPYC)."]}}